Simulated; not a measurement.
{"formula": "Pd2Ge", "space_group": "P-62m", "property": "relaxed structure and ground state", "method": {"name": "r²SCAN-L", "program": "VASP 6.6.1", "in_general": "The crystal is relaxed with density functional theory in VASP, a plane-wave PAW code, using r²SCAN-L, a meta-GGA functional that takes the density's Laplacian in place of the orbitals' kinetic energy, with spin. DFT starts from a learned potential's guess (PET-MAD or PET-OMat) where that lies near the starting structure, and from the starting structure too where the guess goes far. A few collinear magnetic orders are tried wherever a moment survives, and the relaxation keeps the starting symmetry unless such an order lowers it. All this is at 0 K, for perfectly ordered crystals, without zero-point energy, spin–orbit coupling, a Hubbard U or long-range dispersion forces. VASP gives the energies, forces and stresses, and our own optimiser moves the atoms and the cell, with the stress corrected for the finite cutoff. With moments it converges badly in VASP at these settings. In our tests on 16 small magnets a tenth of its runs failed, and only four crystals had a result after four or more hours on 16 CPUs. Four elements that it doesn't take here converged in it to energies that seem too low by over 0.1 eV per atom, and a compound could do the same.", "caveats": ["In our tests this functional took one or more elements, which it isn't run on, to energies that seem too low by over 0.1 eV per atom. A compound could do the same."]}, "values": {"volume_Å3_per_atom": 15.39, "density_g_per_cm3": 10.27, "formation_energy_eV_per_atom": -0.474, "band_gap_eV": 0.0, "magnetic_order": "none"}, "structure": {"cell": {"a": 6.713, "c": 3.549}, "sites": [["Pd", "3f", 0.3935, 0, 0], ["Pd", "3g", 0.7331, 0, 0.5], ["Ge", "1a", 0, 0, 0], ["Ge", "2d", "1/3", "2/3", 0.5]], "relaxed_in": "r²SCAN-L", "starting_structure": "a calculated one from the Materials Project", "before_relaxation": {"space_group": "P-62m", "cell": {"a": 6.693, "c": 3.498}, "sites": [["Pd", "3f", 0.3936, 0, 0], ["Pd", "3g", 0.7334, 0, 0.5], ["Ge", "1a", 0, 0, 0], ["Ge", "2d", "1/3", "2/3", 0.5]]}}, "notes_on_the_results": {"notes": ["Relaxed Pd₂Ge: space group P-62m, 9 atoms in the primitive cell, 15.39 Å³ per atom, 10.27 g/cm³", "Neighbours: Pd1 has 5 Ge (1 at 2.64 and 4 at 2.72 Å) and 6 Pd (2 at 2.89 and 4 at 2.93 Å). Pd2 has 4 Ge (2 at 2.49 and 2 at 2.52 Å) and 6 Pd (2 at 2.89 and 4 at 2.93 Å). Ge1 has 9 Pd (6 at 2.52 and 3 at 2.64 Å) [tricapped trigonal prism]. Ge2 has 9 Pd (3 at 2.49 and 6 at 2.72 Å). The shortest Ge–Ge distance is 3.55 Å.", "Formation energy: −0.474 eV per atom, from fcc Pd (space group Fm-3m, ferromagnetic in r²SCAN-L, unlike the real metal) and Ge (space group Fd-3m).", "Magnetism: no moments. No lower state came from starting with parallel spins.", "Band gap (r²SCAN-L): none, so it is a metal. Its electrons could fill whole bands, but these overlap the next by at least 1.79 eV. The density of states at the Fermi level, averaged over about 0.1 eV, is 0.23 per eV per atom."]}, "run_times": {"this_calculation": ["VASP, r²SCAN-L single point, 3 runs (9 atoms, light settings): from 2.5 min (45 k-points, spin-polarised) to 5.0 min (225 k-points, spin-polarised) on 4 vCPUs (AMD EPYC), summing to 10 min.", "VASP, r²SCAN-L single point (9 atoms, 396 k-points): 2.2 min on 16 vCPUs (AMD EPYC).", "The learned potential PET-OMat, finite-difference Hessian to precondition DFT's relaxation, 2 runs (9 atoms): 8 to 15 s each on 4 vCPUs.", "VASP, r²SCAN-L relaxation, 2 runs (9 atoms, 4 steps): 4.3 min (225 k-points) and 6.3 min (396 k-points) on 16 vCPUs (AMD EPYC).", "VASP, r²SCAN-L single point with band energies (9 atoms, 396 k-points, bands at 98 k-points): 3.4 min on 16 vCPUs (AMD EPYC).", "Together these used 5.0 vCPU-hours."]}}